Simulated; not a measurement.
{"reaction": "As(OiPr)3 + NH3 → As(NH2)(OiPr)2 + iPrOH", "what": "Exchange of OiPr in triisopropoxyarsine with NH3, in the gas", "ligands": {"OiPr": "isopropoxo", "NH2": "amido"}, "about": "Each species is calculated as one uncharged molecule in vacuum, in its lowest form found, whatever its form in a real solid, liquid or vapour. Molecules are chosen to fill series, and some have never been made.", "series": ["Exchange of OiPr in M(OiPr)3 with NH3, in the gas", "Exchange of X in AsX3 with NH3, in the gas"], "method": {"program": "The DFT code, in Gaussian basis sets, with all electrons and scalar relativity (X2C).", "structures": "Shapes, conformers and spins were searched with the learned potential OrbMol-v2. The lowest few of each spin were then relaxed in PBE0-D3(BJ), which also gave the harmonic vibrations. That used x2c-TZVPPall on C and H, and the energies' basis on other atoms.", "energies": "Single points on those structures, each with a search for lower electronic states, in x2c-TZVPPall (quadruple zeta from K on) with added diffuse functions, and with no counterpoise correction. Open shells are unrestricted, and so is a singlet where that lowers it. Each species has the spin that is lowest in ωB97M-V, which is the main method. ωB97M(2) is a double hybrid.", "CCSD(T)": "On restricted Hartree–Fock orbitals, in x2c-TZVPPall, plus MP2's change on going to x2c-QZVPPall with added diffuse functions. Hf to Hg instead have cc-pwCVTZ-PP and cc-pwCVQZ-PP, with core potentials. The valence is correlated, with any shells just under it, and the rest is frozen. It isn't extrapolated to a complete basis.", "thermal_terms": "An ideal gas at 1 bar, of rigid rotors with PBE0-D3(BJ)'s unscaled harmonic vibrations. The entropy of modes under about 100 cm⁻¹ is damped by Grimme's formula. Only one conformer counts, so entropies and free energies of floppy molecules are rough. All the methods share these terms, and the spin–orbit shift.", "charges_and_bond_orders": "Intrinsic charges and spin populations come from the DFT code's own form of intrinsic atomic orbitals, and bond orders are Wiberg–Mayer indices in similar orbitals.", "spin_orbit_coupling": "Only degenerate radicals' first-order lowering is counted, from their PBE0 orbitals, or for a free atom from the DFT code's built-in PBE atom."}, "check_against_measurements": "This reaction counts as unchecked, as the check had too few cases like it. On 30 measured exchange enthalpies (nearly all the mean, per ligand, of replacing all of a centre's halides, methyls or hydrides with HF or water), ωB97M-V is off by a mean of 5 kJ/mol (11%), and passes the marks that were set beforehand.", "check_of_the_search": "Of 139 random reactions that were searched again, with 2.5 times the effort and other random starts, 0 of 263 species and 2 of 32 saddles came out over 4 kJ/mol lower. The largest fall in a barrier was 41 kJ/mol (13%). The reaction enthalpies moved by a mean of 0.1 kJ/mol (0.04%). That leaves out 1 whose repeat hadn't ended.", "products_less_reactants": {"enthalpy_at_298_K_kJ_per_mol": {"ωB97M-V": 31.8, "PBE0-D3(BJ)": 28.3, "r²SCAN-D4": 33.1, "ωB97M(2)": 34.4, "CCSD(T)": 33.1}, "agreement": "The 5 values agree on its sign. They span 6 kJ/mol, or 19% of ωB97M-V's.", "its_parts_kJ_per_mol": {"ωB97M-V electronic energy": 31.9, "spin–orbit shift": 0.0, "PBE0-D3(BJ) zero-point energy": 3.3, "heating to 298 K": -3.5}, "PBE0-D3(BJ)_entropy_at_298_K_J_per_mol_K": 37, "ωB97M-V_Gibbs_energy_at_1_bar_kJ_per_mol": {"298 K": 21, "500 K": 11, "700 K": 0}, "D3(BJ)_dispersion's_part_of_PBE0's_value_kJ_per_mol": 6.3}, "barrier": {"path": "One step, in the reactant's spin, in which one molecule of the co-reactant binds to the centre, and passes a hydrogen to the leaving ligand's donor atom. No other mechanism was searched, and one may be faster. Any complex of the two reactants isn't calculated here. Where a Lewis acid meets a base such as NH3 or H2O, the barrier from their complex can be higher by 100 kJ/mol or more.", "search": "It's the lowest found in 48 tries with the learned potential OrbMol-v2, refined in PBE0-D3(BJ). Only the potential's own saddle, which lies close by, was followed downhill to both sides.", "check_against_measurements": "This kind of step is unchecked, as the check had no such case. A check on 9 measured activation energies (of β-hydride elimination from alkyls of B, Al and Ga, and of the decay of SiH4, Si2H6 and GeH4) missed its marks, as only 5 gave a saddle in PBE0. With ωB97M-V added for such saddles, 9 of the same cases give one, and ωB97M-V is off by a mean of 10 kJ/mol (6.3%), and most on Si2H6, whose saddle lies under its products. Its changes between like molecules are 83% off, and too few are clear for a verdict.", "from_the_separate_reactants_to_the_saddle_without_tunnelling": {"enthalpy_at_298_K_kJ_per_mol": {"ωB97M-V": 103.9, "PBE0-D3(BJ)": 89.6, "r²SCAN-D4": 87.3, "ωB97M(2)": 107.2, "CCSD(T)": 107.6}, "agreement": "The 5 values agree on its sign. They span 20 kJ/mol, or 20% of ωB97M-V's.", "its_parts_kJ_per_mol": {"ωB97M-V electronic energy": 109.5, "spin–orbit shift": 0.0, "PBE0-D3(BJ) zero-point energy": -1.0, "heating to 298 K": -4.6}, "PBE0-D3(BJ)_entropy_at_298_K_J_per_mol_K": -157, "ωB97M-V_Gibbs_energy_at_1_bar_kJ_per_mol": {"298 K": 151, "500 K": 183, "700 K": 215}, "D3(BJ)_dispersion's_part_of_PBE0's_value_kJ_per_mol": -9.5}, "saddle_in_PBE0-D3(BJ)": {"imaginary_wavenumber_cm⁻¹": 600, "breaking": [{"bond": "N–H", "length_Å": 1.145, "order": 0.57}, {"bond": "As–O", "length_Å": 2.2, "order": 0.34}], "forming": [{"bond": "O–H", "length_Å": 1.368, "order": 0.29}, {"bond": "As–N", "length_Å": 1.964, "order": 0.69}], "moving_hydrogen's_intrinsic_charge_e": 0.35, "centre's_intrinsic_charge_e": 1.19, "atoms_Å": "As 0.000 0.000 0.000; C 3.293 -1.130 1.192; C 3.003 0.359 1.090; C 3.845 1.154 2.072; O 1.647 0.597 1.331; H 2.688 -1.691 0.477; H 4.345 -1.345 0.989; H 3.051 -1.490 2.195; H 3.260 0.685 0.070; H 4.913 1.001 1.893; H 3.634 2.222 1.981; H 3.617 0.848 3.096; C -3.675 -0.504 -0.102; C -2.482 -0.818 -0.985; C -2.897 -1.096 -2.417; O -1.572 0.261 -0.965; H -4.403 -1.318 -0.113; H -4.168 0.406 -0.453; H -3.358 -0.344 0.931; H -1.991 -1.724 -0.587; H -2.030 -1.337 -3.033; H -3.380 -0.213 -2.843; H -3.599 -1.931 -2.467; C 2.349 -0.687 -2.925; C 0.966 -0.184 -2.570; C 0.387 0.735 -3.624; O 1.056 0.522 -1.333; H 2.331 -1.235 -3.869; H 2.733 -1.347 -2.146; H 3.038 0.155 -3.028; H 0.295 -1.046 -2.455; H -0.610 1.061 -3.327; H 1.026 1.614 -3.741; H 0.321 0.227 -4.588; N -0.149 1.863 0.602; H 0.871 1.699 1.095; H -0.175 2.455 -0.220; H -0.943 2.053 1.198"}}, "rates": {"method": "Transition-state theory for this one path, with no tunnelling or recrossing, for a free precursor molecule in 100 Pa of the co-reactant. It's capped where the step or its reverse would outrun the collisions of hard spheres 5 Å across. Where the two bind by over about 90 kJ/mol, most of the precursor can be held as their complex, and reacts more slowly than this. It's the forward rate alone, in the high-pressure limit, so a small molecule at a reactor's pressure can be far slower, and a surface far faster. The rates aren't checked against measurements, and an error of 10 kJ/mol changes one 8-fold at 300 °C. The methods share their entropies, whose error can be tenfold too, and isn't in the spread.", "200 °C": {"log10_of_the_rate_per_s": {"ωB97M-V": -9.7, "PBE0-D3(BJ)": -8.2, "r²SCAN-D4": -7.9, "ωB97M(2)": -10.1, "CCSD(T)": -10.2}, "spread_across_methods_in_powers_of_ten": 2.2, "in_ωB97M-V": {"set_by": "the saddle", "ΔH_kJ_per_mol": 104, "log10_of_the_prefactor_of_exp(−ΔH/RT)_per_s": 1.7}}, "300 °C": {"log10_of_the_rate_per_s": {"ωB97M-V": -7.7, "PBE0-D3(BJ)": -6.4, "r²SCAN-D4": -6.2, "ωB97M(2)": -8.0, "CCSD(T)": -8.0}, "spread_across_methods_in_powers_of_ten": 1.8, "in_ωB97M-V": {"set_by": "the saddle", "ΔH_kJ_per_mol": 105, "log10_of_the_prefactor_of_exp(−ΔH/RT)_per_s": 1.9}}, "400 °C": {"log10_of_the_rate_per_s": {"ωB97M-V": -6.2, "PBE0-D3(BJ)": -5.1, "r²SCAN-D4": -4.9, "ωB97M(2)": -6.5, "CCSD(T)": -6.5}, "spread_across_methods_in_powers_of_ten": 1.6, "in_ωB97M-V": {"set_by": "the saddle", "ΔH_kJ_per_mol": 105, "log10_of_the_prefactor_of_exp(−ΔH/RT)_per_s": 2.0}}}, "species": [{"species": "As(OiPr)3", "name": "triisopropoxyarsine", "formula": "C9H21AsO3", "spin": "singlet", "starts_relaxed": {"by the learned potential": 48, "by DFT, until clearly higher": 2}, "in_PBE0-D3(BJ)": {"bonds_to_the_centre": [{"ligand": "OiPr", "count": 1, "distances_Å": {"As–O": 1.754}, "bond_order": 0.86, "relaxed_force_constant_N_per_m": 370, "ligand's_intrinsic_charge_e": -0.39}, {"ligand": "OiPr", "count": 1, "distances_Å": {"As–O": 1.791}, "bond_order": 0.78, "relaxed_force_constant_N_per_m": 321, "ligand's_intrinsic_charge_e": -0.43}, {"ligand": "OiPr", "count": 1, "distances_Å": {"As–O": 1.773}, "bond_order": 0.8, "relaxed_force_constant_N_per_m": 356, "ligand's_intrinsic_charge_e": -0.41}], "angles_degrees": {"O–As–O": [94, 96, 102]}, "centre's_charge_e": {"intrinsic": 1.23, "Bader": 1.8}, "dipole_moment_D": 1.7, "highest_filled_level_eV": -7.35, "orbital_gap_eV": 7.13, "zero_point_energy_kJ_per_mol": 775.7, "entropy_at_298_K_J_per_mol_K": 565, "strongest_harmonic_infrared_bands_[cm⁻¹,km/mol]": [[867, 108], [982, 213], [992, 189], [1142, 221], [3132, 191]], "atoms_Å": "As 0.000 0.000 0.000; C 2.888 2.116 0.826; C 1.385 2.221 0.966; C 0.968 3.129 2.101; O 0.849 0.915 1.232; H 3.145 1.453 0.001; H 3.322 3.099 0.634; H 3.325 1.720 1.745; H 0.959 2.594 0.029; H 1.367 4.134 1.950; H -0.118 3.195 2.166; H 1.348 2.746 3.050; C -2.738 1.943 1.084; C -2.525 1.090 -0.150; C -3.427 1.493 -1.295; O -1.179 1.205 -0.604; H -3.772 1.875 1.429; H -2.517 2.988 0.857; H -2.083 1.624 1.897; H -2.734 0.040 0.109; H -3.252 0.858 -2.165; H -3.226 2.528 -1.581; H -4.477 1.412 -1.009; C 1.858 -0.977 -3.200; C 0.780 -0.086 -2.623; C 0.553 1.166 -3.444; O 1.169 0.288 -1.301; H 1.604 -1.284 -4.216; H 1.988 -1.872 -2.589; H 2.809 -0.441 -3.228; H -0.163 -0.652 -2.584; H -0.226 1.777 -2.991; H 1.474 1.752 -3.488; H 0.258 0.911 -4.464"}}, {"species": "NH3", "name": "ammonia", "formula": "H3N", "smiles": "N", "spin": "singlet"}, {"species": "As(NH2)(OiPr)2", "name": "aminodiisopropoxyarsine", "formula": "C6H16AsNO2", "spin": "singlet", "starts_relaxed": {"by the learned potential": 44, "by DFT, until clearly higher": 3}, "in_PBE0-D3(BJ)": {"bonds_to_the_centre": [{"ligand": "NH2", "count": 1, "distances_Å": {"As–N": 1.833}, "bond_order": 0.94, "relaxed_force_constant_N_per_m": 287, "ligand's_intrinsic_charge_e": -0.3}, {"ligand": "OiPr", "count": 1, "distances_Å": {"As–O": 1.774}, "bond_order": 0.82, "relaxed_force_constant_N_per_m": 336, "ligand's_intrinsic_charge_e": -0.41}, {"ligand": "OiPr", "count": 1, "distances_Å": {"As–O": 1.794}, "bond_order": 0.78, "relaxed_force_constant_N_per_m": 325, "ligand's_intrinsic_charge_e": -0.42}], "angles_degrees": {"N–As–O": [91, 102], "O–As–O": [99]}, "centre's_charge_e": {"intrinsic": 1.14, "Bader": 1.7}, "dipole_moment_D": 1.32, "highest_filled_level_eV": -7.11, "orbital_gap_eV": 6.87, "zero_point_energy_kJ_per_mol": 585.8, "entropy_at_298_K_J_per_mol_K": 491, "strongest_harmonic_infrared_bands_[cm⁻¹,km/mol]": [[559, 135], [660, 85], [988, 154], [1143, 90], [3132, 135]], "atoms_Å": "As 0.000 0.000 0.000; N 1.568 0.273 -0.909; H 1.549 -0.121 -1.838; H 2.361 -0.095 -0.397; C 0.273 2.998 2.479; C 0.711 2.465 1.132; C 0.979 3.569 0.131; O -0.330 1.624 0.632; H 0.093 2.183 3.181; H -0.651 3.570 2.375; H 1.039 3.653 2.901; H 1.623 1.872 1.265; H 1.759 4.240 0.499; H 1.304 3.144 -0.818; H 0.071 4.152 -0.036; C -0.505 -2.296 2.520; C 0.154 -0.932 2.592; C 1.119 -0.821 3.752; O 0.894 -0.673 1.402; H 0.254 -3.072 2.400; H -1.192 -2.355 1.674; H -1.071 -2.502 3.431; H -0.622 -0.164 2.708; H 0.606 -0.993 4.699; H 1.915 -1.562 3.649; H 1.575 0.170 3.778"}}, {"species": "iPrOH", "name": "isopropanol", "formula": "C3H8O", "smiles": "CC(C)O", "spin": "singlet"}], "run_times": ["search over shapes, conformers and spins, with the learned potential OrbMol-v2, 4 runs (4 to 34 atoms): 11 to 539 s each on 4 vCPUs (AMD EPYC).", "PBE0-D3(BJ) relaxations and vibrations, in the DFT code, 2 runs (26 to 34 atoms): 324 to 447 s each on 16 vCPUs (AMD EPYC).", "single points in four functionals, with PBE0's charges and bond orders, in the DFT code, 3 runs (26 to 38 atoms): 119 to 272 s each on 16 vCPUs (AMD EPYC).", "PBE0-D3(BJ) relaxations and vibrations, in the DFT code, 2 runs (4 to 12 atoms): 7 to 21 s each on 4 vCPUs (AMD EPYC).", "single points in four functionals, with PBE0's charges and bond orders, in the DFT code, 2 runs (4 to 12 atoms): 15 to 40 s each on 4 vCPUs (AMD EPYC).", "CCSD(T) in a triple-zeta basis, and MP2 in a quadruple-zeta one, in the DFT code, 3 runs (26 to 38 atoms): 37 to 83 s each on one H200.", "CCSD(T) in a triple-zeta basis, and MP2 in a quadruple-zeta one, in the DFT code (4 atoms): 3 s on 4 vCPUs (AMD EPYC).", "CCSD(T) in a triple-zeta basis, and MP2 in a quadruple-zeta one, in the DFT code (12 atoms): 17 s on 8 vCPUs (AMD EPYC).", "search for the saddle point, with the learned potential OrbMol-v2 (38 atoms): 1,946 s on 4 vCPUs (AMD EPYC).", "PBE0-D3(BJ) saddle search and vibrations, in the DFT code (38 atoms): 305 s on 16 vCPUs (AMD EPYC)."]}